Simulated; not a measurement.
{"formula": "CsVO3", "space_group": "Pbcm", "property": "relaxed structure and ground state", "method": {"name": "PBE", "program": "dft", "in_general": "The crystal is relaxed with density functional theory in a plane-wave PAW code, using PBE, a GGA functional, with spin. DFT starts from a learned potential's guess (PET-MAD or PET-OMat) where that lies near the starting structure, and from the starting structure too where the guess goes far. A few collinear magnetic orders are tried wherever a moment survives, and the relaxation keeps the starting symmetry unless such an order lowers it. All this is at 0 K, for perfectly ordered crystals, without zero-point energy, spin–orbit coupling, a Hubbard U or long-range dispersion forces."}, "structure": {"cell": {"a": 5.952, "b": 13.405, "c": 5.743}, "sites": [["Cs", "4d", 0.1945, 0.1005, 0.25], ["V", "4d", 0.3616, 0.8253, 0.25], ["O", "4c", 0.5649, 0.25, 0], ["O", "4d", 0.0942, 0.8594, 0.25], ["O", "4d", 0.4795, 0.4259, 0.25]], "relaxed_in": "PBE", "starting_structure": "a measured one from the Crystallography Open Database", "before_relaxation": {"space_group": "Pbcm", "cell": {"a": 5.393, "b": 12.249, "c": 5.786}, "sites": [["Cs", "4d", 0.0817, 0.099, 0.25], ["V", "4d", 0.4511, 0.8277, 0.25], ["O", "4c", 0.4545, 0.25, 0], ["O", "4d", 0.1512, 0.8459, 0.25], ["O", "4d", 0.4099, 0.4467, 0.25]]}}, "values": {"volume_Å3_per_atom": 22.91, "density_g_per_cm3": 3.36, "formation_energy_eV_per_atom": -2.383, "band_gap_eV": 2.97, "least_direct_gap_eV": 3.0, "magnetic_order": "none"}, "measured": ["Measured at an unlisted temperature: a = 5.393 Å, b = 12.249 Å and c = 5.786 Å (Hawthorne and Calvo, Journal of Solid State Chemistry 22, 157, 1977; COD 1527493). The relaxed volume is 19.9% larger. In the measured cell, the relaxed fractional coordinates put the farthest atom 0.61 Å from its measured place."], "notes_on_the_results": {"notes": ["Relaxed CsVO₃: space group Pbcm, 20 atoms in the primitive cell, 22.91 Å³ per atom, 3.36 g/cm³", "Neighbours: Cs has 9 O (8 at 3.04 to 3.39 and 1 at 3.87 Å) and 1 V at 3.82 Å [2 more O at 4.49 Å]. V has 4 O (1 at 1.65, 1 at 1.66 and 2 at 1.81 Å) [VO₄ tetrahedron, angles 105 to 113°]. O1 has 2 V at 1.81 Å (152° apart) and 2 Cs at 3.31 Å. O2 has 1 V at 1.66 Å and 4 Cs (1 at 3.29, 2 at 3.39 and 1 at 3.87 Å). O3 has 1 V at 1.65 Å and 3 Cs (1 at 3.04 and 2 at 3.35 Å). The shortest V–V distance is 3.51 Å.", "DFT ends in this structure from a learned potential's guess, which lay near the starting structure.", "Formation energy: −2.383 eV per atom, from bcc Cs (space group Im-3m), bcc V (space group Im-3m) and O₂ molecules.", "Magnetism: no moments survive from a start with parallel spins.", "Band gap (PBE): 2.97 eV, indirect, from the zone-boundary point k = (0.5, 0, 0.5) to Γ. The least direct gap is 3.00 eV, at Γ. Here k is in the reciprocal axes of the conventional cell."]}, "run_times": {"this_calculation": ["PBE single point, 2 runs (20 atoms): 15 s (100 k-points) and 16 s (24 k-points, spin-polarised) on 4 vCPUs (AMD EPYC).", "PBE relaxation, 2 runs (20 atoms, 24 k-points): 9 s (2 steps) and 41 s (12 steps) on 4 vCPUs (AMD EPYC).", "PBE single point with band energies, 2 runs (20 atoms, 24 k-points): 8 s (bands at 51 k-points) and 22 s (bands at 89 k-points) on 16 vCPUs.", "PBE single point with band energies (20 atoms, 24 k-points, bands at 12 k-points): 11 s on 4 vCPUs (AMD EPYC).", "Together these used 14 vCPU-minutes."]}}